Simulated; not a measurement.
{"formula": "Ni21Ga2B6", "space_group": "Fm-3m", "property": "relaxed structure and formation energy", "method": {"name": "r²SCAN", "program": "dft", "known_error": "On magnetic metals in our tests, it missed measured formation enthalpies by 0.08 eV per atom and volumes by 2% on average. Its competing phases and elements may have used one too. Put on one zero, their energies agreed within 0.13 meV per atom in nine of ten, but about one magnetic run in fifty ended in another state."}, "notes": ["A learned potential took the relaxation's first steps, and DFT finished it. No distortion of lower symmetry was looked for, except any that an order of spins or orbitals brings, so the crystal may be unstable against one.", "The hull is built from a list of measured and predicted phases of these elements, in the same method. Most of those were relaxed by a learned potential and then loosely by DFT, which in a few left the potential's cell as it was.", "In our tests the cohesive energies of 22 transition metals missed by 0.4 eV per atom on average, and a compound carries its elements' errors in proportion.", "The states at the Fermi level are averaged over about 0.1 eV.", "A label such as Ni1 counts that element's sites, in the structure's order.", "Our list of phases has no other structure of this formula, so none was compared.", "r²SCAN can give a metal moments that are too large, or that the real one lacks, and can choose the wrong order."], "structure": {"cell": {"a": 10.372}, "sites": [["Ni", "4a", 0, 0, 0], ["Ni", "32f", 0.3823, 0.3823, 0.3823], ["Ni", "48h", 0, 0.1686, 0.1686], ["Ga", "8c", 0.25, 0.25, 0.25], ["B", "24e", 0.2739, 0, 0]], "relaxed_in": "r²SCAN", "before_relaxation": {"source": "a calculated one from the Materials Project", "space_group": "Fm-3m", "cell": {"a": 10.465}, "sites": [["Ni", "4a", 0, 0, 0], ["Ni", "32f", 0.3829, 0.3829, 0.3829], ["Ni", "48h", 0, 0.1687, 0.1687], ["Ga", "8c", 0.25, 0.25, 0.25], ["B", "24e", 0.2731, 0, 0]]}}, "values": {"formation_energy_eV_per_atom": -0.289, "energy_above_hull_meV_per_atom": 0, "cohesive_energy_eV_per_atom": 5.14, "band_gap_eV": 0.0, "states_at_fermi_level_per_eV_per_atom": 0.53, "unenhanced_sommerfeld_coefficient_mJ_per_K2_per_mol_of_atoms": 1.24, "density_g_per_cm3": 8.55, "volume_Å3_per_atom": 9.62, "magnetic_order": "ferromagnetic", "kind_of_order_is_decided_in_this_method": true, "net_moment_μB_per_formula_unit": 1.95, "dimensions_of_bonding": 3, "is_polar": false, "nearest_neighbours_Å": {"Ni–B": 2.06, "Ni–Ga": 2.38, "Ni–Ni": 2.39}, "neighbours": {"Ni1": "12 Ni at 2.47 Å", "Ni2": "3 B at 2.06 Å, 1 Ga at 2.38 Å and 9 Ni (3 at 2.44 and 6 at 2.58 Å)", "Ni3": "2 B at 2.06 Å (154° apart), 10 Ni (1 at 2.39, 5 at 2.47 and 4 at 2.58 Å) and 2 Ga at 2.85 Å", "Ga": "16 Ni (4 at 2.38 and 12 at 2.85 Å)", "B": "8 Ni at 2.06 Å [BNi₈ square antiprism]"}, "lowest_mixture_of_other_formulas": [{"formula": "Ni20Ga3B6", "space_group": "Fm-3m", "share_of_atoms": 0.667, "formation_energy_eV_per_atom": -0.319, "structure_is_from": "the Materials Project"}, {"formula": "Ni3B", "space_group": "Pnma", "share_of_atoms": 0.276, "formation_energy_eV_per_atom": -0.241, "structure_is_from": "the Materials Project"}, {"formula": "Ni", "share_of_atoms": 0.058}], "energy_above_that_mixture_meV_per_atom": -10}, "notes_on_the_results": {"notes": ["The formation energy is relative to ferromagnetic fcc Ni, α-Ga and α-rhombohedral B.", "The relaxed crystal is itself among the listed phases, one from the Materials Project, and the Materials Project or the COD lists a sample in its space group."]}, "run_times": {"relaxation_and_ground_state": ["r²SCAN single point, 2 runs (29 atoms): 18 s (3×3×3 k-mesh, spin-polarised) and 19 s (6×6×6 k-mesh, light settings) on 4 vCPUs (AMD EPYC).", "r²SCAN single point, 9 runs (spin-polarised): from 17 s (29 atoms, 256 k-points, light settings) to 4.0 min (116 atoms, 128 k-points) on 16 vCPUs (AMD EPYC), summing to 13 min.", "r²SCAN relaxation (29 atoms, 5×5×5 k-mesh, spin-polarised, 5 steps): 24 s on 16 vCPUs (AMD EPYC).", "r²SCAN single point with band energies (29 atoms, 8×8×8 k-mesh, bands at 47 k-points, spin-polarised): 39 s on 16 vCPUs (AMD EPYC).", "Together these used 3.7 vCPU-hours."]}}